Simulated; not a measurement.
{"formula": "Ba2NdMoO6", "space_group": "P-1", "property": "phonon spectrum", "method": {"name": "harmonic phonons by finite displacements in r²SCAN+U", "program": "Our DFT code for the forces and phonopy 4.13 for the interpolation, with our own scripts for the force constants and sums", "known_error": "In our tests of r²SCAN on magnetic insulators, mostly with a U, the highest optical frequency at Γ, without any longitudinal shift, was typically 1% from the measured one and at worst 35% (17 crystals), and the entropy, which lacks the spins' part, up to 22% too low (4)."}, "notes": ["The force constants are from frozen waves at 8 distinct wavevectors, on a superlattice that is at least 12 Å across.", "The LO–TO splitting is from Born charges and ε∞ found by perturbation theory in our DFT code with PBEsol+U, on the crystal as relaxed in PBEsol+U, with a U of 4.38 eV on Mo, so the longitudinal modes and the highest frequency are less sure than the rest.", "The sums over the modes are given whether or not the crystal survives to each temperature, and leave out anharmonicity, thermal expansion and the spins' part.", "The sums also lack the part of the 4f electrons that are held in the core.", "An instability between the calculated wavevectors could be missed, as could a weak one to a uniform strain.", "The Debye temperature is that of a Debye spectrum with the same mean frequency, and can lie far from the usual one, which rests on the sound waves.", "Wavevectors q are in the reciprocal axes of the conventional cell.", "Our tests of these vibrations against measurement had no crystal with a partly filled 4f shell in the core.", "The remaining notes are on the crystal's structure and ground state.", "The crystal's structure is within 0.1 Å of space group C2/m.", "Nd is calculated as trivalent, with its 4f electrons held in the core, so their moment and levels are left out. Its PAW file is pslibrary's, regenerated with an added f projector that was set by agreement with VASP.", "The gap in r²SCAN+U may be too narrow, but a U on Mo or W can also open a gap in a crystal that is really a metal.", "r²SCAN+U can choose the wrong magnetic order, or give one to a crystal that really has none.", "A U can give moments to a compound with one d electron that really has none, as it does the metal SrVO₃, and VO₂, whose ions really pair."], "caution": "Some of these results are doubtful; see the notes after them.", "values": {"has_imaginary_modes": false, "highest_frequency_cm-1": 779, "optical_frequencies_at_gamma_cm-1": [58, 83, 94, 98, 98, 101, 106, 124, 144, 150, 175, 181, 194, 213, 244, 309, 311, 319, 322, 325, 352, 469, 479, 516, 538, 556, 779], "frequencies_at_zone_boundary_cm-1": {"q = (1/2, 1/2, 0)": [46, 60, 62, 79, 87, 98, 104, 105, 116, 123, 156, 166, 188, 203, 215, 238, 248, 268, 273, 305, 337, 343, 389, 401, 460, 470, 533, 562, 684, 763], "q = (0, 1/2, 1/2)": [50, 72, 75, 81, 82, 89, 108, 135, 142, 149, 159, 168, 182, 185, 188, 214, 234, 263, 288, 317, 324, 332, 357, 395, 509, 517, 529, 530, 716, 754], "q = (1/2, 0, 0)": [52, 63, 70, 77, 78, 83, 105, 122, 138, 146, 159, 171, 180, 182, 194, 195, 249, 251, 282, 295, 324, 325, 380, 409, 507, 512, 525, 535, 718, 759], "q = (1/2, 0, 1/2)": [52, 71, 74, 79, 82, 90, 109, 135, 141, 150, 160, 169, 183, 187, 188, 212, 230, 262, 284, 315, 324, 333, 362, 396, 510, 516, 529, 529, 717, 754], "q = (0, 1/2, 0)": [55, 62, 67, 76, 77, 78, 85, 145, 146, 156, 156, 163, 172, 176, 185, 189, 246, 280, 287, 325, 327, 327, 366, 407, 514, 516, 526, 533, 712, 752], "q = (0, 0, 1/2)": [59, 63, 73, 76, 80, 97, 98, 109, 120, 138, 153, 169, 191, 192, 193, 206, 216, 253, 273, 301, 335, 350, 370, 416, 467, 473, 513, 542, 667, 768], "q = (1/2, 1/2, 1/2)": [61, 64, 74, 76, 76, 94, 98, 110, 119, 134, 155, 171, 190, 192, 194, 208, 216, 255, 273, 293, 335, 351, 372, 414, 467, 473, 515, 546, 666, 769]}, "dispersion_cm-1": {"(ζ, 0, 0)": {"ζ = 0": [0, 0, 0, 58, 83, 94, 98, 98, 106, 106, 128, 144, 168, 175, 194, 213, 236, 246, 311, 317, 319, 322, 352, 380, 469, 492, 538, 556, 679, 779], "ζ = 1/4*": [36, 49, 75, 77, 88, 91, 96, 110, 117, 120, 126, 154, 169, 178, 204, 219, 231, 245, 297, 302, 324, 326, 366, 396, 480, 498, 539, 551, 694, 773], "ζ = 1/2": [52, 63, 70, 77, 78, 83, 105, 122, 138, 146, 159, 171, 180, 182, 194, 195, 249, 251, 282, 295, 324, 325, 380, 409, 507, 512, 525, 535, 718, 759]}, "(0, ζ, 0)": {"ζ = 0": [0, 0, 0, 58, 83, 94, 98, 98, 106, 108, 126, 144, 154, 175, 194, 213, 229, 268, 309, 311, 319, 322, 352, 386, 469, 507, 538, 556, 652, 779], "ζ = 1/4*": [36, 53, 70, 77, 85, 88, 94, 109, 115, 124, 129, 164, 166, 176, 191, 218, 220, 277, 301, 308, 323, 341, 350, 398, 485, 509, 538, 548, 675, 772], "ζ = 1/2": [55, 62, 67, 76, 77, 78, 85, 145, 146, 156, 156, 163, 172, 176, 185, 189, 246, 280, 287, 325, 327, 327, 366, 407, 514, 516, 526, 533, 712, 752]}, "(0, 0, ζ)": {"ζ = 0": [0, 0, 0, 58, 83, 98, 98, 101, 106, 109, 129, 149, 155, 175, 194, 209, 235, 249, 309, 311, 321, 322, 352, 378, 474, 515, 538, 556, 641, 779], "ζ = 1/4*": [44, 50, 77, 82, 87, 90, 103, 108, 109, 134, 138, 157, 164, 178, 187, 211, 218, 249, 288, 303, 333, 343, 357, 396, 471, 502, 520, 544, 661, 772], "ζ = 1/2": [59, 63, 73, 76, 80, 97, 98, 109, 120, 138, 153, 169, 191, 192, 193, 206, 216, 253, 273, 301, 335, 350, 370, 416, 467, 473, 513, 542, 667, 768]}}, "density_of_states": {"bin_width_cm-1": 40, "percent_of_modes": [1, 13, 12, 11, 12, 7, 5, 7, 6, 5, 2, 2, 6, 5, 0, 0, 1, 2, 1, 3]}, "mean_frequency_cm-1": 268, "mean_frequency_by_element_cm-1": {"Ba": 91, "Nd": 151, "Mo": 250, "O": 349}, "debye_temperature_of_the_mean_frequency_K": 514, "widest_gap_cm-1": 64, "branch_groups": [{"branches": 24, "range_cm-1": [0, 416], "kinetic_energy_percent": {"O": 51, "Ba": 25, "Nd": 12, "Mo": 12}}, {"branches": 4, "range_cm-1": [460, 575], "kinetic_energy_percent": {"O": 97}}, {"branches": 1, "range_cm-1": [639, 726], "kinetic_energy_percent": {"O": 93}}, {"branches": 1, "range_cm-1": [752, 779], "kinetic_energy_percent": {"O": 99}}], "zero_point_energy_meV_per_atom": 49.8, "vibrational_free_energy_meV_per_atom": {"50 K": 49, "100 K": 46, "200 K": 31, "298 K": 7, "600 K": -105, "1000 K": -311}, "vibrational_entropy_J_per_K_mol_atoms": {"50 K": 3.0, "100 K": 9.0, "200 K": 19.4, "298 K": 27.3, "600 K": 43.1, "1000 K": 55.4}, "isochoric_heat_capacity_J_per_K_mol_atoms": {"50 K": 5.7, "100 K": 11.8, "200 K": 18.2, "298 K": 21.0, "600 K": 23.8, "1000 K": 24.5}, "isochoric_specific_heat_at_298_K_J_per_g_K": 0.344, "mean_on_site_force_constant_N_per_m": {"Ba": 86, "Nd": 237, "Mo": 446, "O": 149}, "rms_displacement_along_one_axis_at_298_K_Å": null, "rms_displacement_along_one_axis_at_0_K_Å": {"Ba": 0.039, "Nd": 0.031, "Mo": 0.031, "O": 0.066}, "rms_displacement_by_axis_at_298_K_Å": null}, "structure": {"cell": {"a": 6.042, "b": 6.007, "c": 6.081, "alpha": 59.7, "beta": 59.82, "gamma": 88.65}, "sites": [["Ba", "2i", 0.2591, 0.7552, 0.4929], ["Nd", "1a", 0, 0, 0], ["Mo", "1e", 0.5, 0.5, 0], ["O", "2i", 0.2177, 0.6636, 0.055], ["O", "2i", 0.3013, 0.2394, 0.4643], ["O", "2i", 0.3039, 0.2341, -0.0021]], "relaxed_in": "r²SCAN+U (U = 2.7 eV on Mo)", "starting_structure": "a measured one from the Crystallography Open Database"}, "ground_state": {"method": "r²SCAN+U", "program": "our DFT code", "energy_above_hull_meV_per_atom": 4, "magnetic_order_without_4f_moments": "antiferromagnetic"}, "notes_on_the_results": {"notes": ["The optical frequencies at Γ are without the shift of the longitudinal modes, which takes none above the highest.", "The zone's boundary is listed only where a wave doubles the cell. The softest mode there has 70% of its kinetic energy on Ba and 30% on O, and moves the atoms mostly along c. O moves furthest.", "In the interpolation, a few waves near zero frequency give 13% of the atoms' mass-weighted mean square displacement when warm. So the displacements at 298 K are unsettled and may be far off, and those at 0 K and the sums at 50 to 200 K are less sure than the rest.", "The forces are those of its calculated antiferromagnetic order at 0 K.", "The dispersion's lines are in the reciprocal axes of the conventional cell, and run from Γ up to the wave that doubles the primitive cell. A point with * is interpolated, which is least sure for the lowest branches, and can make a real mode imaginary. At ζ = 0 the longitudinal modes have their shift for that direction. Here the interpolation may well make the lowest modes too soft."]}, "run_times": {"this_property": ["Our DFT code, r²SCAN+U single point, 151 runs (spin-polarised): from 44 s (20 atoms, 192 k-points) to 4.3 min (40 atoms, 96 k-points) on 16 vCPUs (AMD EPYC), summing to 7.0 h.", "Our DFT code, PBEsol+U single point, 4 runs (20 atoms, spin-polarised): from 20 s (18 k-points, light settings) to 34 s (36 k-points) on 4 vCPUs (AMD EPYC), summing to 1.7 min.", "Our DFT code, PBEsol+U single point, 2 runs (20 atoms, spin-polarised): 28 s (120 k-points) and 30 s (144 k-points) on 16 vCPUs (AMD EPYC).", "Our DFT code, PBEsol+U search for the lowest filling of the orbitals, 2 runs (20 atoms, 8 k-points, spin-polarised, light settings): 16 to 70 s each on 4 vCPUs (AMD EPYC).", "Our DFT code, PBEsol+U relaxation (20 atoms, 64 k-points, spin-polarised, 9 steps): 2.5 min on 16 vCPUs (AMD EPYC).", "Our DFT code, PBEsol+U single point with band energies, 3 runs (20 atoms, 120 k-points, spin-polarised): from 18 s (bands at 15 k-points) to 54 s (bands at 238 k-points) on 16 vCPUs (AMD EPYC), summing to 97 s.", "Our DFT code, PBEsol+U DFPT permittivity and Born charges with their ground state (20 atoms, 72 k-points, 144-point k-mesh for the field's response in a reduced basis, spin-polarised): 4.8 min on 16 vCPUs (AMD EPYC).", "phonopy, phonon spectrum and thermal properties from given force constants (10 atoms): 7 s on 4 vCPUs (AMD EPYC).", "phonopy, phonon density of states from given force constants (10 atoms): 4 s on 4 vCPUs (AMD EPYC).", "phonopy, phonon dispersion from given force constants (10 atoms): 2 s on 4 vCPUs (AMD EPYC).", "Together these used 115 vCPU-hours."]}}